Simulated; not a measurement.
{"formula": "SrSnF6", "space_group": "P312", "property": "effective masses", "method": {"name": "r²SCAN without spin–orbit coupling or phonons, as the bare bands' conductivity masses, averaged over each edge's carriers at 300 K", "program": "The DFT code and BoltzTraP2 26.3.1", "known_error": "We have no test on bands as narrow as its holes', whose masses depend strongly on the functional, and whose real carriers often hop as small polarons, while in our tests the electrons' masses of 12 semiconductors were 8% off HSE06's."}, "notes": ["A carrier's mass is the harmonic mean over directions.", "The distance to the next band is the least at one k-point, among the states within 0.1 eV of the edge.", "Spin–orbit coupling on its heavy atoms can change the masses markedly.", "Values are capped at 50 mₑ. A heavier mass is only rough, and the interpolation's noise can make it far too light.", "Coordinates of k are in the reciprocal axes of the conventional cell.", "The remaining notes are on the crystal's structure and ground state.", "The gap of a halide in r²SCAN is typically 25 to 35% too narrow, by our tests."], "caution": "The crystal's structure or ground state is in some doubt; see the notes after the results.", "values": {"electron_mass_mₑ": 0.71, "electron_masses_by_direction_mₑ": {"in the ab plane": 0.73, "along c": 0.68}, "electron_density_of_states_mass_mₑ": 0.7, "effective_density_of_conduction_states_at_300_K_per_cm3": 1.5e+19, "conduction_bottom_at": "Γ", "distance_to_the_next_conduction_band_eV": 4.07, "hole_mass_mₑ": "over 50", "hole_masses_by_direction_mₑ": {"in the ab plane": "over 50", "along c": 42}, "hole_density_of_states_mass_mₑ": "over 50", "valence_top_at": "near k = (0, 0, 0.21)", "distance_to_the_next_valence_band_eV": 0.0}, "structure": {"cell": {"a": 5.448, "c": 5.323}, "sites": [["Sr", "1a", 0, 0, 0], ["Sn", "1d", "1/3", "2/3", 0.5], ["F", "6l", 0.0453, 0.3707, 0.2809]], "relaxed_in": "r²SCAN", "starting_structure": "a calculated one from the Alexandria database"}, "ground_state": {"method": "r²SCAN", "program": "dft", "energy_above_hull_meV_per_atom": 20, "magnetic_order": "none"}, "notes_on_the_results": {"notes": ["Holes, whose edge lies at a point near k = (0, 0, 0.21): 110 mₑ in the ab plane and 42.2 along c, with a harmonic mean of 71. Their density-of-states mass, with all bands and valleys, is 58 mₑ. At the edge's own wavevector, the next band lies 0.02 eV lower. Among the states within 0.1 eV of the edge, that vertical distance falls to zero.", "The remaining notes are on the crystal's structure and ground state.", "The crystal lies 20 meV per atom above another structure of this formula, one from our own calculations in space group P4_2/m."]}, "run_times": {"this_property": ["r²SCAN single point with band energies, 4 runs (8 atoms, 81 k-points): from 3 s (bands at 1 k-point) to 12 s (bands at 65 k-points) on 4 vCPUs (AMD EPYC), summing to 35 s.", "r²SCAN single point with band energies, 2 runs (8 atoms, 81 k-points, bands at 320 k-points): 7 to 10 s each on 16 vCPUs (AMD EPYC).", "BoltzTraP2, band interpolation and Boltzmann transport (8 atoms, 8 bands, 136 irreducible k-points): 7 s on 4 vCPUs (Intel Xeon).", "Together these used 7.3 vCPU-minutes."]}}